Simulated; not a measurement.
{"formula": "ZnCr2O4", "space_group": "Fd-3m", "property": "the electronic and static permittivities, Born charges and optical vibrations at Γ", "method": {"name": "the dielectric response, starting from the crystal as relaxed in r²SCAN+D4", "program": "our DFT code", "run_in": "PBEsol+U", "as_run": ["Perturbation theory here doesn't take r²SCAN+D4 with spin, so the crystal was relaxed again in PBEsol+U, with a U of 2.8 eV on Cr. Its cell is then 0.5% larger, and its gap on the k-mesh is 2.73 eV."], "in_general": "Perturbation theory gives the electronic permittivity and Born charges, without dispersion corrections. Where it can't take the ground state's functional, the crystal is relaxed in another. Harmonic vibrations give the ions' part. Against measurements, r²SCAN's electronic permittivity was typically 5% off (HSE06's 2%), at worst 31% high or 66% low, and the top frequency 3%. Across 120 crystals, r²SCAN's static permittivity was typically 4% off below 20, and 21% above. Our DFT code gives the electrons' response and force constants. A repeat uses VASP. Our own scripts take slopes where VASP gives only forces or Berry phases, impose symmetry and sum rules, find the modes, and apply Gonze and Lee's formulas.", "caveats": ["In our tests on other crystals, without a U, PBEsol's electronic permittivity was typically 10% above measurement, and more at narrow gaps."]}, "notes": ["Our DFT code calculated the response to a field and the vibrations at Γ by perturbation theory in PBEsol+U, for the relaxed crystal, in its magnetic order and averaged over that order's domains."], "structure": {"origin_choice": 2, "cell": {"a": 8.3}, "sites": [["Zn", "8a", 0.125, 0.125, 0.125], ["Cr", "16d", 0.5, 0.5, 0.5], ["O", "32e", 0.2611, 0.2611, 0.2611]], "relaxed_in": "r²SCAN+D4", "starting_structure": "a measured one from the Crystallography Open Database"}, "values": {"electronic_permittivity": 5.23, "static_permittivity": 9.9, "refractive_index": 2.287, "birefringence": 0, "lowest_optical_vibration_at_Γ_in_cm⁻¹": 178, "highest_vibration_at_Γ_without_the_longitudinal_shift_in_cm⁻¹": 665, "highest_vibration_at_Γ_with_the_longitudinal_shift_in_cm⁻¹": 686}, "notes_on_the_results": {"notes": ["Perturbation theory here doesn't take r²SCAN+D4 with spin, so the crystal was relaxed again in PBEsol+U, with a U of 2.8 eV on Cr. Its cell is then 0.5% larger, and its gap on the k-mesh is 2.73 eV. In our tests on other crystals, without a U, PBEsol's electronic permittivity was typically 10% above measurement, and more at narrow gaps.", "Electronic permittivity ε∞, with the ions held: 5.23. Well below the gap and above the vibrations, the mean gives a refractive index of 2.287.", "Born charges in e, as means over directions: Zn +2.30, Cr +2.89 (principal values +2.29, +2.29 and +4.10), O −2.02.", "Static permittivity, with the ions free and the cell held: 9.85. Of the 4.62 that the ions add to the mean, 2.99 comes from the vibration at 495 cm⁻¹ (kinetic energy 66% O and 34% Cr), 0.79 from that at 181 cm⁻¹ (56% Zn, 29% Cr and 14% O) and 0.55 from that at 601 cm⁻¹ (77% O and 23% Cr). The polar vibrations' mean frequency, weighted by what each adds and taken over inverse squares, is 339 cm⁻¹.", "Optical vibrations at Γ, without the longitudinal shift, in cm⁻¹: 178 (×3), 181* (×3), 203 (×3), 307 (×2), 355* (×3), 431 (×3), 444, 450 (×2), 463 (×3), 480 (×2), 495* (×3), 498 (×3), 588 (×3), 601* (×3), 640, 665. Those marked * are infrared-active. The lowest one's kinetic energy is 95% Zn, and the highest one's 100% O. With the field that a long polar wave brings, the highest frequency in any direction is 686 cm⁻¹, and that vibration's kinetic energy is 72% O and 26% Cr."]}, "run_times": {"this_calculation": ["Our DFT code, PBEsol+U single point, 2 runs (28 atoms, spin-polarised): 32 s (36 k-points) and 3.9 min (150 k-points) on 4 vCPUs (Intel Xeon).", "Our DFT code, PBEsol+U relaxation (28 atoms, 36 k-points, spin-polarised, 4 steps): 42 s on 16 vCPUs (Intel Xeon).", "Our DFT code, PBEsol+U single point with band energies, 3 runs (28 atoms, 150 k-points, spin-polarised): from 38 s (bands at 34 k-points) to 3.4 min (bands at 65 k-points) on 16 vCPUs (Intel Xeon), summing to 5.7 min.", "Our DFT code, PBEsol+U DFPT Γ-point phonons, permittivity and Born charges with their ground state (28 atoms, 64 k-points, spin-polarised): 42 min on 16 vCPUs (Intel Xeon).", "Together these used 13 vCPU-hours."]}}